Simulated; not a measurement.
{"formula": "SrLa2Zn3", "space_group": "P4/mmm", "property": "orbital make-up of the electronic states", "method": {"name": "r²SCAN, with Löwdin's projections of the states", "program": "our DFT code", "known_error": "In our tests on 61 crystals, our DFT code and VASP agreed within 0.05 eV on a centre and 1 point on a share nine times in ten, but another choice of orbitals often changes a share by 10 to 60% of itself, and typically moves a centre by 0.1 eV, or by 0.3 for an early metal's d and 0.7 for a metal's p."}, "notes": ["Our DFT code projects the states on free atoms' orbitals, made orthogonal by Löwdin's method, and our own script averages over energy, so counts and shares are approximate.", "A shell's centre is the mean energy of the middle 80% of its filled states, over all its element's atoms, and its marks are the means around their 10% and 90% points. Its count includes its share of the bonds, so a formally empty shell has one too.", "In our tests against measurement (in arXiv:1505.05245 and arXiv:2007.11150), r²SCAN put the d states of Zn and Cd 1.6 to 3.2 eV too high.", "Energies are from the Fermi level, and states are counted down to −12 eV, or −17 for La 5d and Zn 3d. A shell may have gaps between its marks, so its centre is a mean and needn't be a level. Weight in a distant band can pull a mark far out, and the centre too.", "Densities of states are of both spins, and are converged to about 5%, except beside narrow peaks and in dips. Those at the Fermi level are averaged over about 0.1 eV, so beside a steep edge they take in its tail.", "The rest of the states lies in shells that aren't named, such as most elements' outer s, or in no orbital, as between the atoms. Most metals' empty p shells aren't projected on, so their neighbours' counts and shares take in part of that weight.", "The empty d shell of Sr is projected on for the shares, and not for the counts.", "The d shells of Sr and La are wide enough to take in part of the neighbours' states, so their weight in the filled states and at the Fermi level can be too high.", "The f shell of La is empty in the free atom, so its count is mixed in from other states, and its weight in the filled states and at the Fermi level depends much on the projection."], "structure": {"cell": {"a": 3.8, "c": 11.368}, "sites": [["Sr", "1a", 0, 0, 0], ["La", "2g", 0, 0, 0.3393], ["Zn", "1d", 0.5, 0.5, 0.5], ["Zn", "2h", 0.5, 0.5, 0.1832]], "relaxed_in": "r²SCAN", "starting_structure": "a calculated one from the Alexandria database"}, "values": {"filled_shells": {"La 5d": {"electrons_per_atom": 2.8, "centre_eV": -1.56, "lower_mark_eV": -4.3, "upper_mark_eV": -0.2}, "La 4f": {"electrons_per_atom": 0.2, "centre_eV": -0.92, "lower_mark_eV": -3.9, "upper_mark_eV": -0.1}, "Zn 3d": {"electrons_per_atom": 10.0, "centre_eV": -7.2, "lower_mark_eV": -7.3, "upper_mark_eV": -7.1}}, "states_at_the_fermi_level_per_eV_per_atom": 0.72, "mean_states_per_eV_per_atom_in_ranges_from_the_fermi_level": {"−1.5 to 0 eV": 0.76, "−0.3 to 0 eV": 0.74, "0 to 0.3 eV": 0.82, "0 to 1.5 eV": 0.88}, "shares_at_the_fermi_level_percent": {"La 5d": 50, "Sr 4d": 16, "La 4f": 6, "Zn 3d": 1, "the rest": 27}, "states_at_the_fermi_level_per_eV_per_atom_of_its_element": {"Sr 4d": 0.71, "La 5d": 1.07, "La 4f": 0.14, "Zn 3d": 0.011}}, "ground_state": {"method": "r²SCAN", "program": "our DFT code", "energy_above_hull_meV_per_atom": 27, "magnetic_order": "none"}, "notes_on_the_results": {"notes": ["Within 1.5 eV of the Fermi level the density of states, per eV and atom and averaged over about 0.1 eV, is highest (1.47) at +1.40 eV. Within 1.5 eV of the Fermi level it is lowest (0.47) at +0.95 eV."]}, "run_times": {"this_property": ["Our DFT code, r²SCAN single point with density of states, 2 runs (6 atoms, 243 k-points, 1,734-point k-mesh for the density of states): 30 to 37 s each on 4 vCPUs (AMD EPYC).", "Of these, the runs added for the analysis of the shells (methods run: r²SCAN) used 2.5 vCPU-minutes.", "Of these, the runs added for the analysis of the Fermi level (methods run: r²SCAN) used 2.0 vCPU-minutes.", "A calculation may also rest on runs that weren't added for it."]}}